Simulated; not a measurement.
{"formula": "PdPtTeO6", "space_group": "P-31c", "property": "band gap", "method": {"name": "HSE06, without phonons or spin–orbit coupling", "program": "dft", "known_error": "In our one test on a magnet of a 4d or 5d metal HSE06's gap was about 2 eV wider than the measured one, and in 44 magnetic insulators of 3d metals it missed by 0.7 eV on average."}, "notes": ["Excitations within a partly filled d shell can absorb light far below this gap.", "Spin–orbit coupling, which is left out, may change this gap.", "The remaining notes are on the crystal's structure and ground state.", "r²SCAN can choose the wrong magnetic order, or give one to a crystal that really has none."], "values": {"band_gap_eV": 2.66, "gap_type": "direct", "valence_top_at": "L", "conduction_bottom_at": "L", "least_direct_gap_eV": 2.66, "band_gap_with_spin_orbit_eV": null}, "structure": {"cell": {"a": 5.194, "c": 9.192}, "sites": [["Pd", "2b", 0, 0, 0], ["Pt", "2c", "1/3", "2/3", 0.25], ["Te", "2d", "2/3", "1/3", 0.25], ["O", "12i", 0.008, 0.3622, 0.6345]], "relaxed_in": "r²SCAN", "starting_structure": "a calculated one from the Alexandria database"}, "ground_state": {"method": "r²SCAN", "program": "dft", "energy_above_hull_meV_per_atom": 16, "band_gap_eV": 1.25, "band_gap_with_spin_orbit_eV": 1.22, "magnetic_order": "antiferromagnetic"}, "notes_on_the_results": {"notes": ["The valence bands are as high at M, to within 0.01 eV.", "HSE06 with spin–orbit coupling isn't set up here for magnets. The change that the coupling makes in r²SCAN would leave a gap of 2.63 eV, but what it does to this partly filled shell there needn't hold in HSE06."]}, "run_times": {"this_property": ["HSE06 single point with band energies (18 atoms, 48 k-points, bands at 3 k-points, spin-polarised): 62 s on 16 vCPUs (AMD EPYC)."]}}